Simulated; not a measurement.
{"formula": "TiFeCoAl", "space_group": "F-43m", "property": "Seebeck coefficient against doping and temperature", "of": {"carriers": "electrons"}, "method": {"name": "Boltzmann equation at a constant relaxation time, on r²SCAN's bands with spin–orbit coupling", "program": "The DFT code and BoltzTraP2 26.3.1", "known_error": "In our tests on 18 doped crystals with gaps under 1 eV in r²SCAN, it missed 76 measured coefficients by 24 μV/K in the median, and nine in ten by under 100."}, "notes": ["BoltzTraP2 interpolated the bands from 191 k-points that symmetry leaves distinct, and misses further points near the edges by about 2 meV.", "In an intermetallic compound of a transition metal, HSE06 can make the gap far too wide.", "The undoped values hang on the gap, and the coefficient above all on the assumption that electrons and holes have the same relaxation time. At 300 K they hold only for a perfect crystal, since a real one's defects can outnumber so few carriers.", "Each mass is that of one parabolic band with as many electrons and the same conductivity or Seebeck coefficient. Those are of the electrons alone, and count the undoped crystal's own among them.", "While one sign of carrier conducts, the coefficient depends on how the relaxation time changes with energy, and not on its length. The second set of values has scattering in proportion to the density of states, which in doped crystals missed measurements by more, nearly always falling short, and sometimes had the wrong sign.", "Doping only moves the Fermi level in the static crystal's bands, which is crude at 10²¹ per cm³. Phonon drag and polarons are left out, and whether the crystal can be so doped or so heated isn't calculated.", "The remaining notes are on the crystal's structure and ground state.", "In an intermetallic compound, boride, carbide or silicide of a transition metal, the gap in r²SCAN can be too wide as well as too narrow."], "caution": "Some of these results are doubtful; see the notes after them.", "values": {"net_doping_per_cm3": [1e+18, 1e+19, 1e+20, 1e+21], "seebeck_coefficient_microvolt_per_K": {"300 K": [-698, -502, -305, -120], "600 K": [12, -296, -375, -189], "900 K": [30, -5, -259, -234]}, "seebeck_coefficient_with_scattering_by_density_of_states_microvolt_per_K": {"300 K": [-641, -468, -272, -92], "600 K": [330, 191, -303, -146], "900 K": [227, 223, 86, -170]}, "conductivity_over_relaxation_time_1e18_per_ohm_m_s": {"300 K": [0.033, 0.33, 3.3, 30], "600 K": [0.38, 0.44, 2.7, 25], "900 K": [2.4, 2.4, 3.1, 21]}, "undoped_seebeck_coefficient_microvolt_per_K": {"300 K": 99, "600 K": 53, "900 K": 34}, "undoped_seebeck_coefficient_with_scattering_by_density_of_states_microvolt_per_K": {"300 K": 643, "600 K": 336, "900 K": 227}, "undoped_conductivity_over_relaxation_time_1e18_per_ohm_m_s": {"300 K": 0.0025, "600 K": 0.38, "900 K": 2.4}, "undoped_carriers_of_each_sign_per_cm3": {"300 K": 2.9e+16, "600 K": 5.4e+18, "900 K": 4.2e+19}, "fermi_level_above_the_conduction_band_bottom_eV": {"300 K": [-0.15, -0.09, -0.03, 0.05], "600 K": [-0.27, -0.23, -0.12, 0.02], "900 K": [-0.29, -0.29, -0.22, -0.04]}, "conductivity_mass_in_electron_masses": {"300 K": [0.85, 0.85, 0.86, 0.95], "600 K": [1.0, 1.0, 1.1, 1.1], "900 K": [1.3, 1.3, 1.3, 1.4]}, "seebeck_mass_in_electron_masses": {"300 K": [5.0, 5.0, 4.9, 4.5], "600 K": [4.5, 4.5, 4.5, 4.4], "900 K": [4.4, 4.4, 4.4, 4.4]}, "highest_power_factor_over_relaxation_time_1e10_W_per_m_K2_s": {"300 K": 46, "600 K": 88, "900 K": 110}, "doping_at_that_power_factor_per_cm3": {"300 K": 5e+20, "600 K": 1e+21, "900 K": 1e+21}, "seebeck_coefficient_at_that_power_factor_microvolt_per_K": {"300 K": -166, "600 K": -189, "900 K": -234}, "gap_of_these_bands_eV": 0.42}, "structure": {"cell": {"a": 5.761}, "sites": [["Ti", "4a", 0, 0, 0], ["Fe", "4c", 0.25, 0.25, 0.25], ["Co", "4d", 0.75, 0.75, 0.75], ["Al", "4b", 0.5, 0.5, 0.5]], "relaxed_in": "r²SCAN", "starting_structure": "a calculated one from the Materials Project"}, "ground_state": {"method": "r²SCAN", "program": "dft", "energy_above_hull_meV_per_atom": 0, "magnetic_order": "none"}, "notes_on_the_results": {"notes": ["The undoped crystal's own electrons and holes change the coefficient by 10 μV/K or more up to 10¹⁹ per cm³ at 600 K and up to 10²⁰ at 900 K, and the second set's often at heavier doping and lower temperature too. Those values, of which some even have their sign reversed, hang on the gap, and on giving electrons and holes the same relaxation time. HSE06 gives these bands a gap of 1.43 eV.", "The bands have a gap of 0.42 eV, against a gap of 0.43 eV without spin–orbit coupling.", "Within 0.3 eV of their bottom, the conduction bands have minima at Γ (one valley, shared by 2 bands) and at X (3 valleys, 0.29 eV higher). Valleys with a barrier of under 15 meV between them count as one.", "The highest power factor is sought among the dopings of 10¹⁷ to 10²¹ per cm³ that give the coefficient the carriers' own sign, and leave the Fermi level within 0.5 eV of the gap. At 600 and 900 K it is still rising at one of those limits."]}, "run_times": {"this_property": ["r²SCAN+SOC single point with band energies, 3 runs (4 atoms, 7×7×7 k-mesh): from 8 s (bands at 35 k-points) to 15 s (bands at 95 k-points) on 4 vCPUs (AMD EPYC), summing to 34 s.", "BoltzTraP2, band interpolation and Boltzmann transport (4 atoms, 18 bands, 191 irreducible k-points): 27 s on 4 vCPUs (Intel Xeon).", "BoltzTraP2, band interpolation and search for valleys (4 atoms, 18 bands, 191 irreducible k-points): 9 s on 4 vCPUs (Intel Xeon).", "Together these used 4.7 vCPU-minutes."]}}